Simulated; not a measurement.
{"material": "amorphous SiO₂/largely crystalline HfO₂ with an oxide layer of 75% Gd and 25% Mg", "family": "dipole layers between amorphous silica and largely crystalline hafnia", "design": {"dopant": "Gd", "codopant": "Mg", "share": 25}, "added_cations_1e14_per_cm2": {"Gd": 5.44, "Mg": 1.81}, "method": "Learned potentials made this structure. NEP89 quenched the two films, and PET-MAD relaxed them, and then, with every mass set to 25 u, melted the middle of the stack at 5000 K, held it at 3200 K for 4.5 ps, cooled it to 1400 K in 9 ps and then to 100 K, and relaxed it. r²SCAN in VASP at 420 eV (PAW, Γ point, dipole correction) then relaxed it for up to 12 steps, towards 0.12 eV/Å. Atoms tagged 0 stayed where the potentials put them, and those tagged 2 moved as one body. A threshold shift is the vacuum step of a blank, which is the same stack with a layer of HfO₂, less this stack's. The learned potential is poor for open 4f shells, so it melted Y in place of Gd, and only the DFT relaxation tells the two apart. There Gd is trivalent, with its 4f electrons held in the core, so their levels are left out of the gap. Our DFT code has no PAW file of Eu, Gd or Yb with 4f in the core, so VASP calculated these cells. The undoped ones are our DFT code's.", "check_against_measurements": "This method missed its check: for six elements, differences between mean shifts were 0.32 V off, where 0.25 was allowed and predicting no change gives 0.44. That supports a large change's direction, and not its size. The other quantities are unchecked. Measured with Gd alone, in other stacks: about −0.35 V from a cap of unknown dose, though +0.11 V without the gate's silicon overlayer (Caraveo-Frescas et al., Applied Physics Letters, 2012).", "limits": "There is no silicon channel, gate metal or fixed charge, and the layer was put at the interface by hand. The potentials have no explicit long-range electrostatics. PET-MAD's energies favour large dipoles more than r²SCAN's do, so it probably exaggerates differences between layers. The slab's free faces can set its gap. The melt's height is fixed by an assumed volume for each oxide, which the added thickness mostly repeats.", "note": "This is one small glass. Its step scatters from glass to glass by 0.6 to 1.2 V, depending on the layer, so only the mean of many is a prediction. A state's shares are of its weight inside VASP's PAW spheres, and another division would give other shares.", "zero_of_the_shifts": "The blank only adds HfO₂ to HfO₂, which should shift nothing, yet its vacuum step lies 0.26 ± 0.05 V from that of the stack with no layer, for an unknown cause. So the zero of these shifts is unsure by about that much, and those from the blank were mostly more negative than the measured ones.", "threshold_shift_of_all_cells_V": {"mean": -0.456, "standard_error": 0.075, "cells": 126, "mean_from_the_stack_with_no_layer": -0.186}, "r2SCAN": {"vacuum_step_hafnia_less_silica_eV": -0.612, "slab_gap_eV": 4.268, "highest_filled_state_shares": {"O": 0.91, "Si": 0.0, "Hf": 0.07, "Gd": 0.02, "Mg": 0.0}, "lowest_empty_state_shares": {"O": 0.14, "Si": 0.0, "Hf": 0.86, "Gd": 0.01, "Mg": 0.0}, "threshold_shift_V": -0.888, "largest_force_left_eV_per_angstrom": 0.199, "dopants": {"Gd": {"effective_coordination_number": 5.0, "oxygen_bond_angstrom": 2.267, "share_of_its_oxygens_on_Si": 0.3, "share_of_its_oxygens_on_Hf": 0.65}, "Mg": {"effective_coordination_number": 4.49, "oxygen_bond_angstrom": 2.062, "share_of_its_oxygens_on_Si": 0.2, "share_of_its_oxygens_on_Hf": 0.9}}, "Si_O_Si_bridges": 43, "oxygens_on_one_Si": 10, "O_O_bonds": 0}, "structure_from_the_learned_potentials": {"cell_angstrom": [10.5, 10.5, 29.0], "elements": "O Si O O O O Si O O O Si O O O Si O O Si O Si O Si O O O Si O Si Si O Si Si O O O O Si O O O O O Si O O O O O Si Si Si Si O O O O O O O O Si O O Si Si Si O O Si O Si O O Hf O Hf Hf Hf Hf O Hf O Hf Hf O O Hf O Hf O Hf O Hf O O Hf O O O Hf O Hf O O O O O O O O O O Hf O O O O O O O O O O O Hf Hf Hf O Hf O O Hf O O O O Hf O Hf O Hf O O O O Gd O O O O Mg O Gd O Gd Gd O Mg O Gd Gd O O", "tags": "0101000010011010010001010111010000100011110111101101010110111110100100111122112212211212121122221111122122211221212221111222122111121211122221211111111111111111111", "positions_angstrom": [[2.121, 7.28, 5.272], [6.548, 0.09, 11.959], [10.264, 1.556, 8.007], [8.023, 2.598, 14.171], [2.691, 8.242, 7.762], [8.355, 8.876, 6.827], [4.831, 10.38, 6.156], [0.05, 10.174, 6.046], [5.244, 3.043, 10.213], [6.27, 8.581, 8.394], [0.687, 0.964, 6.783], [2.371, 9.309, 11.947], [1.596, 2.659, 9.819], [10.127, 7.461, 5.643], [3.217, 6.901, 13.779], [0.096, 8.623, 8.059], [5.405, 4.219, 6.422], [5.964, 8.487, 9.952], [1.073, 3.748, 7.612], [0.381, 2.865, 8.766], [3.674, 9.359, 5.577], [9.775, 4.093, 11.203], [3.021, 3.514, 5.749], [9.899, 3.753, 18.186], [0.8, 4.905, 5.288], [7.234, 2.084, 15.516], [8.052, 2.706, 16.763], [4.332, 1.96, 11.002], [0.868, 6.426, 5.856], [6.998, 6.746, 13.012], [1.425, 3.586, 6.037], [3.498, 0.993, 8.378], [4.831, 1.484, 5.682], [4.603, 10.494, 7.748], [7.889, 0.908, 12.164], [6.742, 6.724, 6.665], [9.913, 8.779, 6.597], [4.023, 2.496, 7.98], [3.641, 0.893, 9.983], [3.311, 4.778, 10.219], [10.279, 8.502, 15.681], [8.62, 5.256, 11.409], [6.857, 8.356, 6.909], [4.395, 8.222, 10.356], [4.362, 0.285, 15.693], [9.726, 3.636, 9.627], [7.05, 7.398, 10.518], [1.055, 6.288, 7.474], [4.94, 4.661, 10.008], [7.202, 6.126, 11.52], [1.317, 7.613, 8.364], [7.464, 8.241, 13.525], [0.813, 2.128, 5.634], [9.886, 0.711, 13.997], [2.126, 0.716, 7.526], [5.173, 1.071, 12.12], [3.14, 2.759, 11.814], [6.137, 9.443, 5.913], [9.603, 2.816, 12.166], [1.715, 7.562, 9.953], [2.882, 8.056, 11.043], [0.886, 4.516, 11.484], [5.896, 5.222, 11.19], [5.452, 5.758, 7.035], [8.922, 1.713, 13.158], [3.242, 7.932, 6.244], [4.287, 6.706, 6.428], [6.414, 9.956, 10.496], [4.372, 2.923, 6.437], [5.309, 5.519, 8.642], [2.206, 3.758, 10.87], [6.341, 9.407, 13.058], [6.405, 6.229, 18.44], [9.218, 4.202, 16.279], [2.553, 3.407, 21.707], [4.303, 4.821, 22.193], [2.313, 0.745, 19.358], [9.252, 2.728, 19.79], [4.303, 10.068, 22.206], [6.057, 5.933, 21.912], [4.352, 5.847, 18.006], [9.552, 3.403, 21.711], [0.803, 4.818, 22.193], [1.61, 3.883, 18.627], [0.824, 2.192, 19.731], [2.553, 0.681, 21.91], [9.473, 5.84, 19.248], [4.302, 8.694, 23.678], [7.271, 6.792, 16.645], [7.799, 3.446, 23.665], [6.362, 7.913, 19.66], [0.141, 3.399, 15.158], [9.554, 2.152, 23.295], [2.552, 8.655, 21.723], [4.3, 3.449, 23.664], [0.804, 10.066, 22.206], [1.219, 5.07, 17.001], [1.694, 6.788, 14.469], [4.416, 7.241, 19.67], [4.175, 2.163, 16.444], [5.712, 9.338, 18.345], [7.805, 4.819, 22.196], [0.803, 6.253, 23.724], [5.778, 2.781, 15.321], [4.304, 1.01, 23.723], [6.05, 3.408, 21.709], [6.051, 8.656, 21.723], [2.325, 2.05, 17.665], [2.641, 9.743, 18.124], [0.804, 1.009, 23.724], [0.806, 3.447, 23.663], [8.322, 7.307, 19.93], [2.553, 7.4, 23.302], [0.86, 9.916, 20.082], [7.809, 6.252, 23.726], [9.553, 0.676, 21.915], [6.055, 0.681, 21.912], [7.675, 1.699, 19.629], [9.157, 6.037, 17.241], [7.474, 5.144, 15.543], [8.205, 4.515, 20.061], [9.554, 5.931, 21.908], [9.551, 8.652, 21.721], [4.303, 6.254, 23.722], [6.014, 0.619, 19.374], [7.802, 10.066, 22.208], [6.054, 2.157, 23.293], [5.276, 6.779, 16.282], [9.468, 9.094, 19.327], [7.616, 9.738, 20.097], [0.245, 7.566, 18.78], [2.554, 2.157, 23.292], [2.865, 7.156, 17.472], [2.552, 5.933, 21.908], [3.936, 5.486, 14.092], [5.156, 1.79, 18.116], [8.742, 9.648, 16.259], [7.804, 1.007, 23.728], [9.555, 7.399, 23.302], [0.803, 8.694, 23.678], [6.055, 7.402, 23.304], [1.781, 10.201, 14.629], [7.798, 8.693, 23.679], [9.771, 10.462, 17.77], [3.89, 8.274, 14.339], [0.478, 8.819, 13.641], [3.342, 4.619, 19.215], [2.716, 2.36, 14.947], [7.345, 0.491, 15.665], [0.676, 5.041, 20.06], [5.478, 4.874, 15.15], [3.024, 6.873, 12.149], [2.163, 4.492, 15.115], [8.111, 8.463, 17.7], [3.628, 10.366, 13.674], [4.193, 8.865, 16.66], [7.426, 8.24, 15.158], [0.894, 7.093, 16.693], [4.163, 0.209, 20.176], [2.321, 7.999, 19.517], [0.939, 1.346, 15.65], [4.021, 4.307, 16.565], [8.918, 8.579, 12.988]]}, "structure_after_r2SCAN": {"cell_angstrom": [10.5, 10.5, 29.0], "elements": "O Si O O O O Si O O O Si O O O Si O O Si O Si O Si O O O Si O Si Si O Si Si O O O O Si O O O O O Si O O O O O Si Si Si Si O O O O O O O O Si O O Si Si Si O O Si O Si O O Hf O Hf Hf Hf Hf O Hf O Hf Hf O O Hf O Hf O Hf O Hf O O Hf O O O Hf O Hf O O O O O O O O O O Hf O O O O O O O O O O O Hf Hf Hf O Hf O O Hf O O O O Hf O Hf O Hf O O O O Gd O O O O Mg O Gd O Gd Gd O Mg O Gd Gd O O", "tags": "0101000010011010010001010111010000100011110111101101010110111110100100111122112212211212121122221111122122211221212221111222122111121211122221211111111111111111111", "positions_angstrom": [[2.121, 7.28, 5.272], [6.483, 0.085, 11.95], [10.264, 1.556, 8.007], [7.645, 2.706, 14.107], [2.691, 8.242, 7.762], [8.355, 8.876, 6.827], [4.831, 10.38, 6.156], [0.05, 10.174, 6.046], [5.222, 3.042, 10.21], [6.27, 8.581, 8.394], [0.687, 0.964, 6.783], [2.346, 9.306, 11.883], [1.595, 2.658, 9.816], [10.127, 7.461, 5.643], [3.09, 6.936, 13.712], [0.096, 8.623, 8.059], [5.405, 4.219, 6.422], [5.951, 8.507, 9.945], [1.073, 3.748, 7.612], [0.381, 2.865, 8.766], [3.674, 9.359, 5.577], [9.737, 4.084, 11.227], [3.021, 3.514, 5.749], [9.465, 3.929, 18.273], [0.8, 4.905, 5.288], [6.92, 2.12, 15.478], [7.772, 2.716, 16.719], [4.312, 1.962, 10.999], [0.868, 6.426, 5.856], [6.979, 6.72, 13.004], [1.425, 3.586, 6.037], [3.498, 0.993, 8.378], [4.831, 1.484, 5.682], [4.603, 10.494, 7.748], [7.798, 0.942, 12.169], [6.742, 6.724, 6.665], [9.913, 8.779, 6.597], [4.023, 2.496, 7.98], [3.623, 0.895, 9.978], [3.29, 4.764, 10.222], [10.125, 8.616, 15.712], [8.61, 5.281, 11.379], [6.857, 8.356, 6.909], [4.375, 8.262, 10.277], [3.926, 0.416, 15.765], [9.72, 3.603, 9.653], [7.021, 7.409, 10.522], [1.055, 6.288, 7.474], [4.921, 4.661, 10.006], [7.182, 6.127, 11.508], [1.317, 7.613, 8.364], [7.376, 8.231, 13.501], [0.813, 2.128, 5.634], [9.507, 0.842, 14.226], [2.126, 0.716, 7.526], [5.123, 1.065, 12.113], [3.116, 2.743, 11.822], [6.137, 9.443, 5.913], [9.484, 2.865, 12.256], [1.718, 7.535, 9.938], [2.893, 8.066, 11.002], [0.854, 4.481, 11.507], [5.886, 5.219, 11.175], [5.452, 5.758, 7.035], [8.68, 1.82, 13.232], [3.242, 7.932, 6.244], [4.287, 6.706, 6.428], [6.398, 9.979, 10.475], [4.372, 2.923, 6.437], [5.309, 5.519, 8.642], [2.185, 3.75, 10.886], [6.248, 9.368, 13.003], [6.047, 6.364, 18.49], [8.861, 4.301, 16.359], [2.1, 3.553, 21.743], [3.85, 4.967, 22.229], [1.863, 0.851, 19.418], [8.822, 2.867, 19.852], [3.85, 10.215, 22.242], [5.604, 6.079, 21.948], [4.007, 5.966, 18.069], [9.099, 3.55, 21.747], [0.35, 4.965, 22.229], [1.23, 4.0, 18.746], [0.374, 2.316, 19.77], [2.1, 0.827, 21.946], [9.052, 5.959, 19.301], [3.849, 8.841, 23.714], [6.927, 6.936, 16.693], [7.346, 3.592, 23.701], [5.95, 8.009, 19.75], [-0.204, 3.546, 15.244], [9.101, 2.299, 23.33], [2.099, 8.801, 21.759], [3.846, 3.595, 23.699], [0.351, 10.213, 22.242], [0.877, 5.178, 17.138], [1.494, 6.807, 14.179], [4.035, 7.333, 19.725], [3.853, 2.287, 16.531], [5.306, 9.434, 18.456], [7.352, 4.965, 22.232], [0.349, 6.399, 23.759], [5.449, 2.806, 15.358], [3.85, 1.156, 23.759], [5.597, 3.555, 21.745], [5.597, 8.803, 21.759], [2.023, 2.199, 17.804], [2.203, 9.854, 18.189], [0.35, 1.155, 23.76], [0.353, 3.594, 23.699], [7.918, 7.464, 19.91], [2.1, 7.546, 23.338], [0.388, 10.057, 20.128], [7.355, 6.399, 23.762], [9.1, 0.822, 21.951], [5.602, 0.828, 21.948], [7.265, 1.82, 19.752], [8.843, 6.195, 17.265], [7.118, 5.228, 15.672], [7.768, 4.665, 20.117], [9.101, 6.077, 21.944], [9.098, 8.799, 21.757], [3.85, 6.4, 23.758], [5.613, 0.722, 19.48], [7.348, 10.213, 22.244], [5.6, 2.303, 23.329], [4.946, 6.955, 16.365], [9.034, 9.24, 19.304], [7.204, 9.856, 20.13], [-0.185, 7.685, 18.867], [2.101, 2.304, 23.328], [2.476, 7.235, 17.523], [2.099, 6.08, 21.943], [3.746, 5.537, 14.168], [4.912, 1.857, 18.123], [8.519, 9.767, 16.17], [7.35, 1.154, 23.764], [9.102, 7.546, 23.338], [0.35, 8.841, 23.714], [5.602, 7.548, 23.34], [1.505, 10.435, 14.394], [7.345, 8.839, 23.715], [9.452, 10.58, 17.727], [3.617, 8.348, 14.348], [0.388, 8.763, 13.626], [2.956, 4.767, 19.291], [2.401, 2.57, 15.071], [7.019, 0.518, 15.566], [0.263, 5.192, 20.121], [5.199, 4.867, 15.248], [3.152, 6.887, 12.083], [1.844, 4.677, 15.218], [7.792, 8.642, 17.632], [3.468, 10.444, 13.642], [3.809, 8.972, 16.741], [7.305, 8.243, 15.124], [0.368, 7.186, 16.956], [3.721, 0.359, 20.214], [1.913, 8.074, 19.599], [0.66, 1.433, 15.701], [3.78, 4.421, 16.672], [8.817, 8.62, 12.968]]}, "run_times": ["melt and quench of 2 cells with the learned potential PET-MAD, 64 runs (163 atoms): 2,871 to 4,697 s each on 4 vCPUs (AMD EPYC).", "r²SCAN relaxation in VASP, 126 runs (163 atoms): 988 to 4,144 s each on 16 vCPUs (AMD EPYC, Intel Xeon).", "HSE06 single point in VASP, 4 runs (163 atoms): 1,244 to 1,640 s each on 16 vCPUs (AMD EPYC, Intel Xeon)."]}